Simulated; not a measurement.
{"subject": "Diffusion of one Pb adatom on bare tetragonal W₂N(001), of the β-Mo₂N type", "series": ["Adatoms on bare tetragonal W₂N(001), of the β-Mo₂N type, in which the adatom changes", "Pb adatoms on bare faces of compounds and semiconductors, in which the substrate changes"], "substrate": "The cell has W₆₄N₃₂ and one adatom, in 12.10 × 12.10 Å at 90°, and is 21.8 Å high. The slab was cut from the bulk crystal, with 4 atomic layers. The lowest 2 are held at the bulk's places. The best arrangements from annealing with the learned potential PET-MAD-S were at most 0.01 eV lower in DFT. Its lattice constants are r²SCAN+rVV10's. This ordered crystal is a model of the cubic phase, whose N atoms are disordered. So a structure in which the slab's atoms have moved far can count some of that gain as binding. The clean slab was relaxed in each semilocal method, also from one random shake, which found nothing lower by over 0.02 eV.", "method": {"rev-vdW-DF2": "Plane-wave PAW in the DFT code, with a cutoff of 510 eV (the middle of a smooth one), 3 × 3 k-points centred on Γ, Gaussian smearing of 0.15 eV extrapolated to zero, and a dipole correction. Sites and saddles were run without spin, unless a test of each found a lower magnetic state. Each site and saddle is converged to 0.03 eV/Å on DFT's own forces, and each saddle's DFT curvature along its path is negative or nearly zero, unless a doubt says otherwise. Forces had an SCF tolerance of 1e-6 eV an atom, which is looser than the default. Each energy had the default, and the program's search for lower electronic states. In a magnetic slab that search keeps the order of the slab's moments.", "r²SCAN+rVV10": "Converged in the same way in the same cell, with a cutoff of 510 eV. Its points began at rev-vdW-DF2's, and it had no search of its own for other sites or paths.", "RPBE": "Converged in the same way in the same cell, with a cutoff of 510 eV. Its points began at rev-vdW-DF2's, and it had no search of its own for other sites or paths.", "search": "The learned potential PET-MAD-S v1.6.0 and then PET-OMAD-S v1.0.0, corrected to this case's 22 rev-vdW-DF2 points, proposed the structures. From 9 unlike places it found 2 sites and traced 1 path between sites. Exchange with the surface's atoms isn't covered. Every energy here is DFT's, but which sites a saddle joins, and the stability of each point in other directions, rest on that corrected potential.", "left_out": "The energies have no zero-point or thermal part, and no spin–orbit coupling. The cell is neutral, and the surface has no defects but those named."}, "known_errors": ["Against 87 measured barriers on flat faces, mostly of metals, r²SCAN+rVV10's median error is 26% (0.08 eV), more often too high than too low, which misses our mark of 20%. Between cases that share an adatom or a substrate and differ by over 0.1 eV, it has the right order in 169 of 186 pairs, with a mean error of 47% of the mean difference. The measurements have errors too, and those of different laboratories sometimes differ severalfold. Only 9 of them aren't on metals (Ge(001), Si(001), TiO2(110), graphene), and there the median error is 31% (0.09 eV), or 26% in PBEsol.", "Against 26 measured adsorption energies of metal atoms, nearly all on metals, r²SCAN+rVV10's median error is 26% (0.53 eV; always guessing the measured median gives 15%), and it binds too strongly in 21. That misses our mark of 10%.", "A harder search from other starts, begun on another potential, was made for 19 random cases of this sort (4 slower ones, on the less symmetric faces above all, had not ended, and may do worse). It changed 1 of 18 barriers by over 0.03 eV (+0.12 eV), and 3 more had a value in only one of the searches. Rearranged structures are only met by chance, and it met one over 0.1 eV below the usual search's lowest in 4 of those cases. In one its lowest site was 0.1 eV (3%) lower.", "Thicker or wider slabs of this sort weren't tried with an adatom."], "meanings": "An adsorption energy is from the clean slab and the free atom, and is negative where the atom binds. A barrier for hopping is the highest saddle on the lowest route that was found from the adatom's lowest site to a copy of it, less that site's energy. A structure counts as rearranged, and not as a site, if an atom of the slab has left its place, or if the adatom lies over 2 Å below where it would touch the slab from above (by covalent radii).", "doubts": ["Some of these results are doubtful; see the notes after them."], "energies_eV": {"barrier for hopping, in the easiest direction": {"rev-vdW-DF2": 0.976, "r²SCAN+rVV10": 1.058, "RPBE": 0.922}, "adsorption energy": {"rev-vdW-DF2": -4.197, "r²SCAN+rVV10": -4.348, "RPBE": -3.434}}, "agreement_between_methods": ["The barrier for hopping spans 0.136 eV among these 3 methods, or 14% of their mean size.", "The adsorption energy spans 0.914 eV among these 3 methods, or 23% of their mean size.", "They agree on the sign of each energy that more than one of them gives."], "rates_per_second": {"about": "At 25, 100, 250 and 400 °C, for crossing one copy of that saddle from the site that its barrier counts from, by transition-state theory with no tunnelling or recrossing. Every method takes rev-vdW-DF2's prefactors, which treat the adatom alone, on a held slab, as a quantum harmonic oscillator. The prefactors haven't been checked against measurements, and an error of 0.1 eV in a barrier changes a rate 49-fold at 25 °C and 5.6-fold at 400 °C.", "hopping, in the easiest direction": {"prefactor": "2.4e12, 2.4e12, 2.4e12, 2.4e12 (from vibrations of 1.7, 2.1 and 2.6 THz at the site, and 1.4 and 2.8 THz across the saddle)", "rev-vdW-DF2": "7.6e-5, 1.6e-1, 9.4e2, 1.2e5", "r²SCAN+rVV10": "3.1e-6, 1.2e-2, 1.5e2, 2.9e4", "RPBE": "6.2e-4, 8.4e-1, 3.1e3, 3.0e5", "fastest_over_slowest": "2.0e2, 69, 20, 10"}}, "routes_in_rev-vdW-DF2": {"barrier for hopping, in the easiest direction": "Routes of this height span the whole plane. On the corrected potential one of them has 2 moves, of 3.0 and 3.0 Å, and advances by (-3.0, -3.0) Å."}, "sites_and_saddles_in_rev-vdW-DF2": {"lowest site": {"nearest_neighbours_A": "2 W at 2.96, 2 W at 3.03", "height_over_the_clean_slab's_outermost_atom_A": 1.84, "most_displaced_atom_of_the_slab": "N, by 0.07 Å", "adatom's_Bader_charge_e": -0.1, "adatom's_Hirshfeld_moment_muB": 0.0, "change_in_the_work_function_eV": 0.13, "atoms_around_the_adatom_A": "Pb 0.00 0.00 0.00; W 1.49 -1.49 -2.07; W -1.49 1.49 -2.07; W -1.50 -1.50 -2.17; W 1.50 1.50 -2.17; N 0.00 -3.07 -1.89; N -3.07 0.00 -1.89; N 0.00 3.07 -1.89; N 3.07 0.00 -1.89; W 0.00 0.00 -3.86"}, "saddle of the hop": {"energy_over_the_lowest_site_eV": 0.976, "nearest_neighbours_A": "1 N at 2.62, 1 W at 2.93, 1 W at 2.95", "height_over_the_clean_slab's_outermost_atom_A": 2.17, "most_displaced_atom_of_the_slab": "N, by 0.19 Å", "adatom's_Bader_charge_e": 0.16, "adatom's_Hirshfeld_moment_muB": 0.0, "change_in_the_work_function_eV": -0.08, "adatom's_rough_share_of_the_motion_along_the_path": 0.93, "atoms_around_the_adatom_A": "Pb 0.00 0.00 0.00; N 0.04 -1.16 -2.35; W 1.63 0.48 -2.38; W -1.49 0.40 -2.51; W -1.53 -2.69 -2.42; W 1.53 -2.64 -2.51; N -3.01 1.92 -2.19"}, "other site 1": {"energy_over_the_lowest_site_eV": 0.811, "nearest_neighbours_A": "1 N at 2.41, 2 W at 3.18, 2 W at 3.21", "height_over_the_clean_slab's_outermost_atom_A": 2.05, "most_displaced_atom_of_the_slab": "N, by 0.36 Å", "adatom's_Bader_charge_e": 0.16, "adatom's_Hirshfeld_moment_muB": 0.0, "change_in_the_work_function_eV": -0.12, "atoms_around_the_adatom_A": "Pb 0.00 0.00 0.00; N 0.00 0.00 -2.41; W 1.58 1.58 -2.27; W -1.58 -1.58 -2.27; W -1.51 1.51 -2.40; W 1.51 -1.51 -2.40"}}, "clean_surface": {"work_function_eV": {"rev-vdW-DF2": 4.22, "r²SCAN+rVV10": 3.87, "RPBE": 3.7}, "top_layer's_d_band_centre_from_the_Fermi_level_eV": {"rev-vdW-DF2": {"W": -0.22}}, "largest_Hirshfeld_moment_of_an_atom_muB": {"rev-vdW-DF2": 0.0, "r²SCAN+rVV10": 0.42, "RPBE": 0.0}}, "free_atom": {"moment_muB": {"rev-vdW-DF2": 2.0, "r²SCAN+rVV10": 2.0, "RPBE": 2.0}, "has_fractional_occupations_in": ["rev-vdW-DF2"]}, "notes_on_the_results": {"doubts": ["The clean slab is magnetic in r²SCAN+rVV10 (up to 0.42 μB on an atom), but not in rev-vdW-DF2 and RPBE. That magnetism may be an error of the functional, which its values then carry."]}, "run_times": ["r²SCAN+rVV10 relaxation of a clean slab (96 atoms): 4,241 s on 16 vCPUs (AMD EPYC).", "rev-vdW-DF2 relaxation of a clean slab, 2 runs (96 atoms): 83 to 609 s each on 16 vCPUs (AMD EPYC).", "search for sites and paths on the learned potential PET-MAD-S v1.6.0 (97 atoms): 84 s on 8 vCPUs (Intel Xeon).", "rev-vdW-DF2 single points that steer the search in the DFT code, 3 runs (97 atoms): 15 to 34 s each on one H100.", "search for sites and paths on the learned potential PET-OMAD-S v1.0.0, corrected to the DFT points so far, 2 runs (97 atoms): 183 to 236 s each on 8 vCPUs (AMD EPYC, Intel Xeon).", "rev-vdW-DF2 points that settle a minimum, and its search for lower states, in the DFT code, 2 runs (97 atoms): 57 s each on one H100.", "rev-vdW-DF2 points that settle a saddle, and its search for lower states, in the DFT code (97 atoms): 56 s on one H100.", "rev-vdW-DF2 single point of a clean slab, with the search for lower states, in the DFT code (96 atoms): 494 s on 16 vCPUs (AMD EPYC).", "rev-vdW-DF2 states of a free atom in the DFT code (1 atoms): 73 s on 8 vCPUs (AMD EPYC).", "rev-vdW-DF2 single points for the adatom's vibrations in the DFT code, 2 runs (97 atoms): 28 s each on one H100.", "r²SCAN+rVV10 single point of a clean slab, with the search for lower states, in the DFT code (96 atoms): 2,862 s on 16 vCPUs (AMD EPYC).", "r²SCAN+rVV10 states of a free atom in the DFT code (1 atoms): 174 s on 8 vCPUs (AMD EPYC).", "r²SCAN+rVV10 points that settle a minimum, and its search for lower states, in the DFT code (97 atoms): 135 s on one H100.", "r²SCAN+rVV10 points that settle a saddle, and its search for lower states, in the DFT code (97 atoms): 154 s on one H100.", "RPBE relaxation of a clean slab, 2 runs (96 atoms): 103 to 472 s each on 16 vCPUs (AMD EPYC).", "RPBE single point of a clean slab, with the search for lower states, in the DFT code (96 atoms): 574 s on 16 vCPUs (AMD EPYC).", "RPBE states of a free atom in the DFT code (1 atoms): 71 s on 8 vCPUs (AMD EPYC).", "RPBE points that settle a minimum, and its search for lower states, in the DFT code (97 atoms): 71 s on one H100.", "RPBE points that settle a saddle, and its search for lower states, in the DFT code (97 atoms): 60 s on one H100."]}